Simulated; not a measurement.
{"material": "amorphous Ta₈₈Si₁₂ oxide", "family": "amorphous high-κ oxides", "design": {"base": "Ta", "second": "Si", "second_percent": 12, "third": null, "third_percent": 0, "fourth": null, "fourth_percent": 0, "nitrogen": 0}, "nominal_atomic_percent": {"O": 70.93, "Si": 3.49, "Ta": 25.58}, "method": "One cell of this glass, which learned potentials quenched from the melt and DFT then relaxed. One cell's values scatter about the glass's. Springs kept the hot anions from pairing. So fast a quench leaves more disorder than a real glass has, and the composition may really crystallise or unmix. VASP then calculated the cells in r²SCAN+rVV10 at one k-point, without spin. A cell counts as relaxed if no force is over 0.15 eV/Å. A learned potential proposes how the ions follow a strain or a field, and directions in which it slides are pinned. That can leave one cell's modulus a fifth too high. The moduli are Voigt's averages, an upper bound. Neighbours are counted within 1.32 times the cation's usual distance to its three nearest anions, and their means are over the cations. The mean bond length averages each kind of bond's median. The formation energy is from the elements' crystals and molecules, whose runs had their own cutoff and k-meshes, with no correction. The electrons' responses are plain r²SCAN's. The spectrum is of independent electrons on a finer mesh, with the empty bands raised by HSE06's shift. Tauc's line is fitted where α is 30,000 to 200,000 per cm, and no gap is given where it ends well below the cells' lowest transitions. The index is at 633 nm, from ε∞ in a finite field, with that spectrum's dispersion.", "check_against_measurements": {"summary": "Against measurements on dense films and bulk glasses of oxides and oxynitrides, this method's mean error, and its root-mean-square error in a change, were: density 1% low and 5% (45 cases); Young's modulus 18% low and 21% (29 cases); index 1% high and 3% (34 cases); dielectric constant κ 3% low and 37% (76 cases); Tauc gap 13% low and 23% (31 cases, and 1 with no value). Over amorphous materials of all sorts, they were 1% high and 2% for 50 bond lengths, and 1% high and 13% for 53 coordination numbers. No formation energy or thermal conductivity was compared.", "properties": {"density": {"bar": "met", "least_change_taken_as_resolved": "12%"}, "Young's modulus": {"bar": "missed, with an error in a change of 21% (23% among films), against a bar of 11% and 64% for predicting no change", "least_change_taken_as_resolved": "26%"}, "refractive index": {"bar": "missed, with an error in a change of 4.1% among films, against a bar of 3.5% and 19% for predicting no change", "least_change_taken_as_resolved": "7%"}, "dielectric constant κ": {"bar": "missed, with an error in a change of 37% (45% among films), against a bar of 15% and 90% for predicting no change", "least_change_taken_as_resolved": "57%"}, "Tauc gap": {"bar": "missed, with an error in a change of 23%, against a bar of 9% and 39% for predicting no change", "least_change_taken_as_resolved": "26%"}, "mean bond length": {"bar": "missed, with an error in a change of 2.7% among films, against a bar of 2% and 22% for predicting no change", "least_change_taken_as_resolved": "4%"}, "mean coordination number": {"bar": "missed, with an error in a change of 13% (15% among films), against a bar of 10% and 69% for predicting no change", "least_change_taken_as_resolved": "17%"}}}, "atoms_in_the_cell": {"O": 71, "Si": 3, "Ta": 26}, "density_g_per_cm3": 6.985, "youngs_modulus_gpa": 88.95, "mean_coordination": 5.379, "mean_bond_length_angstrom": 1.924, "formation_energy_ev_per_atom": -3.013, "static_dielectric_constant": 16.479, "refractive_index": 2.051, "tauc_gap_ev": 4.683, "bulk_modulus_gpa": 60.79, "shear_modulus_gpa": 35.406, "electronic_dielectric_constant": 4.038, "hse06_gap_between_levels_at_gamma_ev": 4.783, "failures": [], "structure_from_the_learned_potential": {"cubic_cell_side_angstrom": 11.276, "positions_angstrom": {"O": [[11.138, 10.813, 1.163], [2.22, 1.204, 1.938], [7.834, 9.814, 5.676], [11.16, 10.847, 6.799], [5.858, 5.502, 6.159], [6.892, 8.182, 8.804], [9.359, 0.838, 4.717], [8.81, 0.128, 10.697], [0.183, 5.251, 3.854], [2.076, 4.339, 6.589], [1.801, 9.124, 0.149], [3.486, 10.766, 5.603], [4.259, 3.83, 8.143], [0.993, 6.411, 8.657], [6.952, 1.489, 9.48], [9.114, 3.766, 4.451], [5.401, 11.04, 10.381], [7.286, 4.897, 1.948], [0.535, 4.475, 1.359], [9.085, 9.105, 2.698], [2.68, 0.124, 10.748], [8.811, 5.149, 11.199], [10.124, 9.303, 5.009], [3.13, 7.514, 9.813], [5.047, 0.458, 3.894], [9.632, 6.234, 2.169], [8.908, 0.653, 2.108], [2.294, 6.266, 2.16], [10.72, 4.881, 6.614], [9.814, 3.055, 10.078], [6.387, 0.071, 7.386], [4.815, 9.442, 8.411], [2.596, 6.975, 6.262], [1.451, 2.842, 8.714], [5.671, 1.548, 1.119], [5.09, 3.592, 3.335], [9.568, 9.052, 11.014], [5.238, 8.447, 11.103], [6.717, 8.256, 3.444], [4.905, 9.722, 2.233], [9.548, 3.15, 1.571], [7.121, 3.699, 7.984], [6.788, 2.135, 5.833], [9.033, 1.213, 7.383], [1.77, 1.356, 6.483], [8.726, 6.778, 4.894], [4.058, 5.726, 4.382], [1.403, 9.343, 5.277], [2.542, 3.736, 2.919], [2.306, 10.061, 2.766], [4.916, 6.768, 2.009], [0.069, 8.929, 9.163], [4.074, 8.38, 4.467], [4.082, 2.525, 5.706], [11.189, 2.24, 3.344], [7.508, 2.803, 0.204], [0.379, 6.891, 0.205], [5.917, 8.284, 6.182], [0.796, 2.19, 0.196], [8.739, 9.924, 8.001], [7.54, 7.333, 0.975], [4.526, 6.694, 7.745], [7.212, 10.226, 0.951], [3.816, 1.28, 8.343], [2.357, 10.187, 8.232], [7.2, 2.373, 3.196], [11.273, 7.134, 5.758], [0.323, 7.864, 3.246], [11.13, 0.337, 9.418], [4.666, 4.319, 1.041], [5.85, 5.873, 9.661]], "Si": [[8.961, 3.55, 0.108], [8.323, 5.965, 1.258], [0.219, 8.412, 4.746]], "Ta": [[9.159, 10.273, 1.226], [9.46, 10.973, 6.154], [4.477, 6.95, 5.769], [9.187, 2.194, 3.234], [1.138, 5.966, 6.899], [2.879, 2.749, 7.201], [5.495, 2.128, 4.511], [5.693, 4.951, 7.963], [9.885, 10.125, 9.509], [3.81, 11.025, 9.31], [6.623, 9.442, 7.455], [6.162, 3.369, 1.658], [5.043, 7.61, 9.44], [10.01, 5.304, 4.958], [3.786, 5.229, 2.6], [5.922, 8.231, 1.575], [1.707, 10.806, 1.11], [0.347, 6.241, 2.04], [0.159, 2.131, 9.801], [1.868, 10.739, 6.533], [1.17, 2.803, 2.106], [8.287, 8.497, 4.311], [1.291, 7.822, 10.153], [6.821, 0.641, 11.199], [7.292, 1.781, 7.68], [3.889, 10.077, 3.78]]}}, "structure_relaxed_by_dft": {"cubic_cell_side_angstrom": 11.209, "positions_angstrom": {"O": [[11.026, 10.664, 1.639], [2.319, 1.166, 2.216], [7.638, 9.97, 5.623], [11.019, 10.679, 6.734], [5.677, 5.31, 6.136], [6.882, 8.223, 8.897], [9.347, 0.701, 4.446], [9.007, 0.095, 10.748], [0.187, 5.14, 3.75], [1.97, 4.251, 6.581], [1.423, 9.292, 11.197], [3.258, 10.964, 5.406], [4.083, 3.93, 8.242], [1.009, 6.383, 8.574], [7.327, 1.299, 9.424], [9.047, 3.659, 4.405], [5.49, 11.104, 10.239], [7.186, 4.898, 1.782], [0.609, 4.327, 1.234], [8.607, 9.143, 2.87], [2.784, 0.13, 10.744], [8.792, 5.109, 11.013], [9.874, 9.097, 5.007], [3.089, 7.573, 9.792], [5.0, 0.659, 3.874], [9.553, 6.124, 2.09], [8.496, 0.693, 1.882], [2.256, 6.271, 2.062], [10.637, 4.821, 6.567], [9.855, 2.953, 10.028], [6.266, 0.112, 7.382], [4.817, 9.384, 8.3], [2.691, 6.862, 6.229], [1.541, 2.789, 8.915], [5.685, 1.494, 1.109], [5.079, 3.756, 3.292], [9.645, 8.981, 11.062], [5.095, 8.612, 11.1], [6.601, 7.649, 3.416], [5.312, 9.717, 2.539], [9.481, 3.133, 1.513], [6.947, 3.637, 8.087], [6.754, 2.231, 5.801], [8.969, 1.25, 7.113], [1.609, 1.374, 6.614], [8.66, 6.636, 4.965], [4.11, 5.962, 4.196], [1.296, 9.322, 5.119], [2.551, 3.821, 2.998], [2.568, 9.869, 2.469], [4.866, 6.79, 1.732], [11.171, 8.771, 8.953], [4.262, 8.639, 4.767], [4.011, 2.587, 5.763], [11.082, 2.242, 3.34], [7.45, 2.803, 0.113], [0.375, 6.785, 0.147], [6.392, 8.022, 6.104], [0.776, 1.705, 0.434], [8.615, 9.915, 7.976], [7.552, 7.32, 0.801], [4.671, 6.807, 7.711], [7.202, 10.008, 0.729], [3.857, 1.321, 8.325], [2.39, 10.141, 8.136], [7.122, 2.465, 3.163], [0.047, 7.035, 5.618], [0.207, 7.797, 3.123], [11.152, 0.244, 9.287], [4.551, 4.213, 0.951], [5.736, 5.879, 9.736]], "Si": [[8.923, 3.515, 0.033], [8.27, 5.923, 1.13], [0.107, 8.352, 4.635]], "Ta": [[9.158, 10.132, 1.361], [9.348, 10.906, 5.982], [4.559, 6.953, 5.708], [9.079, 2.152, 3.127], [1.142, 5.932, 6.819], [2.804, 2.712, 7.266], [5.423, 2.321, 4.531], [5.569, 4.946, 8.012], [9.84, 10.018, 9.47], [3.877, 10.971, 9.267], [6.653, 9.422, 7.47], [6.094, 3.33, 1.587], [5.031, 7.635, 9.488], [9.949, 5.204, 4.903], [3.809, 5.309, 2.452], [6.029, 8.258, 1.525], [1.656, 10.875, 1.131], [0.326, 6.131, 1.983], [0.239, 1.971, 9.897], [1.749, 10.681, 6.48], [1.239, 2.788, 2.223], [7.898, 8.291, 4.524], [1.228, 7.798, 10.056], [6.971, 0.617, 11.206], [7.254, 1.765, 7.638], [3.945, 10.189, 3.751]]}}, "run_times": ["melt and quench on the learned potential PET-MAD-S 1.6, 3 runs (100 atoms): 4,510 to 5,282 s each on 4 vCPUs (AMD EPYC, Intel Xeon).", "r²SCAN+rVV10 relaxation in VASP, 6 runs (100 to 103 atoms): 357 to 2,614 s each on 16 vCPUs (AMD EPYC, Intel Xeon).", "r²SCAN response to a field in VASP, 4 runs (100 to 103 atoms): 1,114 to 2,013 s each on 16 vCPUs (AMD EPYC, Intel Xeon).", "r²SCAN response to a field in VASP (again, by damped steps, as the Born charges had missed their sum rule), 2 runs (100 atoms): 4,191 to 5,110 s each on 16 vCPUs (AMD EPYC).", "r²SCAN+rVV10 force constants in VASP, 4 runs (100 to 103 atoms): 669 to 755 s each on 16 vCPUs (AMD EPYC).", "r²SCAN+rVV10 elastic constants in VASP, 6 runs (100 to 103 atoms): 776 to 1,667 s each on 16 vCPUs (AMD EPYC, Intel Xeon).", "HSE06 levels in VASP, 4 runs (100 to 103 atoms): 207 to 348 s each on 16 vCPUs (AMD EPYC, Intel Xeon).", "r²SCAN optical spectrum in VASP, 4 runs (100 to 103 atoms): 574 to 977 s each on 16 vCPUs (AMD EPYC, Intel Xeon).", "melt and quench on the learned potential PET-MAD-S 1.6 (with VASP's single points, to correct its pressure), 3 runs (103 atoms): 5,629 to 8,581 s each on 4 vCPUs (AMD EPYC)."]}